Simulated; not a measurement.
{"formula": "CeNi2Zn", "space_group": "P6_3/mmc", "property": "magnetic ground state among collinear orders", "method": {"name": "r²SCAN", "program": "dft", "known_error": "On compounds of Ce, Yb and the actinides in our tests, it told rightly whether a magnet has a net moment or is an antiferromagnet in 29 of 41, and gave moments to 30 of 43 that have no magnetic order. Its competing phases and elements may have used any of our builds. Put on one zero, their energies agreed within 0.13 meV per atom in nine of ten, but about one magnetic run in fifty ended in another state."}, "notes": ["The moments are spins alone, and a site's is that within a sphere whose radius is about 0.4 of its atom's shortest bond.", "A label such as Ce1 counts that element's sites, in the structure's order.", "The polarisation is averaged over about 0.1 eV.", "r²SCAN leaves the 4f electron of trivalent Ce at the Fermi level, which can make an insulator a metal. A partly filled 4f shell has several states in r²SCAN, and a calculation can end in one that is up to 0.1 eV per atom above the lowest.", "r²SCAN can give a metal moments that are too large, or that the real one lacks, and can choose the wrong order.", "The moment on Ce is the spin alone, without the orbital moment, which opposes the spin and is usually larger."], "caution": "Some of these results are doubtful; see the notes after them.", "values": {"magnetic_order": "ferrimagnetic", "kind_of_order_is_decided_in_this_method": true, "net_moment_μB_per_formula_unit": 0.19, "magnetisation_T": 0.035, "site_moments_μB": {"Ce1": [0.9, -0.9], "Ce2": {"from": -0.37, "to": 0.44}, "Ni": [0.06, -0.03]}, "spin_polarisation_at_fermi_level_percent": 17, "list_of_orders_from_another_structure_or_filling": [{"order": "spins opposed in none of the Ce1–Ce2 pairs at 3.23 Å and 1/3 of the Ce2–Ce2 pairs at 3.35 Å (0.6 to 0.9 μB on Ce)", "energy_meV_per_magnetic_atom": -82}, {"order": "spins opposed in none of the Ce1–Ce2 pairs at 3.23 Å and 1/3 of the Ce2–Ce2 pairs at 3.35 Å", "energy_meV_per_magnetic_atom": -71}, {"order": "spins opposed in none of the Ce1–Ce2 pairs at 3.23 Å and 2/3 of the Ce2–Ce2 pairs at 3.35 Å", "energy_meV_per_magnetic_atom": -71}, {"order": "parallel spins", "energy_meV_per_magnetic_atom": 0}, {"order": "the ground state's order (spins opposed in 1/4 of the Ce1–Ce2 pairs at 3.23 Å and half of the Ce2–Ce2 pairs at 3.35 Å)", "energy_meV_per_magnetic_atom": 12.4}]}, "structure": {"cell": {"a": 5.147, "c": 16.073}, "sites": [["Ce", "2c", "1/3", "2/3", 0.25], ["Ce", "4f", "1/3", "2/3", 0.0482], ["Ni", "12k", 0.168, 0.336, 0.6255], ["Zn", "2a", 0, 0, 0], ["Zn", "2b", 0, 0, 0.25], ["Zn", "2d", "1/3", "2/3", 0.75]], "relaxed_in": "r²SCAN", "starting_structure": "a measured one from the Crystallography Open Database"}, "ground_state": {"method": "r²SCAN", "program": "dft", "energy_above_hull_meV_per_atom": 46}, "notes_on_the_results": {"notes": ["By their coarse meshes of k-points, the list's energies can be several meV off.", "Spins are parallel out to 5.15 Å, and opposed in all of the Ce1–Ce1 pairs at 8.57 Å and in none at 8.92 Å. That leaves out the Ce atoms with smaller moments.", "This is the lowest state found from 18 collinear starts. The list's distances and energies, per magnetic atom, are from rougher runs with fewer k-points, on the structure to which parallel spins first relaxed. With the full k-points, this state lies 7.1 meV per magnetic atom below parallel spins. The order that is lowest in the list ends 11.1 meV per magnetic atom above this one. Relaxing the crystal in its magnetic order failed or led to another order, so its structure is not its own minimum. The list leaves out further states, from +14.2 up. The atoms that count as magnetic here are 1/3 of the Ce.", "Parallel spins gain 77 meV per magnetic atom by a distortion that changes the crystal's symmetry, to which an opposed order led, and the comparison allows for that. Much of that gain may come from another filling of the f orbitals, and not from the atoms' moves.", "A distortion to a lower symmetry shifts atoms by up to 0.01 Å, which is averaged out in the structure that is given.", "The list is from before parallel spins gained 77 meV per magnetic atom, so its differences hold much of that gain, and aren't couplings of the spins."]}}